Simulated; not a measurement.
{"formula": "Rb4Ac3InO8", "space_group": "R-3m", "property": "band gap", "method": {"name": "HSE06, without phonons or spin–orbit coupling, but for the values that name the coupling", "program": "dft", "known_error": "In our tests on 31 oxides and halides of Zn, Cd, Ga, In, Ge, Sn or Sb, HSE06's gap was nearly always narrower than the measured one, by 0.55 eV on average."}, "notes": ["Whether the gap is direct is left open, since the calculated cell is nearly 4 copies of a smaller one, whose bands it folds together.", "The change that spin–orbit coupling makes to the gap is from HSE06 made self-consistent with it."], "structure": {"cell": {"a": 7.484, "c": 19.715}, "sites": [["Rb", "3a", 0, 0, 0], ["Rb", "9e", 0.5, 0, 0], ["In", "3b", 0, 0, 0.5], ["Ac", "9d", 0.5, 0, 0.5], ["O", "6c", 0, 0, 0.2297], ["O", "18h", 0.1551, 0.8449, 0.5614]], "relaxed_in": "r²SCAN", "starting_structure": "a calculated one from the Alexandria database"}, "values": {"band_gap_eV": 2.9, "gap_type": null, "least_direct_gap_eV": null, "band_gap_with_spin_orbit_eV": 2.61}, "ground_state": {"method": "r²SCAN", "program": "dft", "energy_above_hull_meV_per_atom": 79, "band_gap_eV": 2.05, "band_gap_with_spin_orbit_eV": 1.78, "magnetic_order": "none"}, "run_times": {"this_property": ["HSE06 single point with band energies (16 atoms, 3×3×3 k-mesh, bands at 3 k-points): 28 s on 32 vCPUs (Intel Xeon).", "HSE06 single point (16 atoms, 16 k-points): 15 s on 16 vCPUs (Intel Xeon).", "HSE06+SOC single point (16 atoms, 16 k-points): 3.9 min on 32 vCPUs (Intel Xeon).", "Together these used 2.4 vCPU-hours."]}}